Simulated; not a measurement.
{"formula": "NaAgF4", "space_group": "I4/mcm", "property": "electronic permittivity and Born charges", "method": {"name": "HSE06 perturbation theory, with the ions held, on the structure from r²SCAN", "program": "dft", "known_error": "In our tests of HSE06 on 19 crystals without moments, the electronic permittivity was typically 2% from the measured one, and at worst 35% too low."}, "notes": ["The indices and the reflectance, at normal incidence, hold well below the gap and above the vibrations, and the polarisability is by Clausius and Mossotti's relation. A single permittivity is a mean over directions, and the single index and the reflectance follow from the mean electronic permittivity. The principal indices are listed lowest first, and the birefringence is their spread.", "Tensors have x along a and y in the plane of a and b, and a Born tensor is that of the atom at its site's listed position, with a row for each direction of the field.", "The structure's stability wasn't tested in HSE06.", "The remaining notes are on the crystal's structure and ground state.", "In our tests on oxides and fluorides of Cu or Ag that is beyond divalent, the gap in r²SCAN was typically 45 to 65% narrower than HSE06's, which may itself be too wide."], "values": {"electronic_permittivity": 2.52, "refractive_index": 1.59, "principal_refractive_indices": [1.567, 1.567, 1.631], "birefringence": 0.064, "reflectance_below_the_gap": 0.052, "electronic_polarisability_Å3_per_formula_unit": 6.36, "electronic_permittivity_tensor": [[2.46, 0, 0], [0, 2.46, 0], [0, 0, 2.66]], "born_charges_e": [{"site": "Na", "mean": 1.25, "tensor": [[1.15, 0, 0], [0, 1.15, 0], [0, 0, 1.45]]}, {"site": "Ag", "mean": 2.3, "tensor": [[2.35, 0.48, 0], [0.48, 2.35, 0], [0, 0, 2.2]]}, {"site": "F", "mean": -0.89, "tensor": [[-0.88, -0.26, -0.38], [-0.26, -0.88, -0.38], [-0.33, -0.33, -0.91]]}]}, "structure": {"cell": {"a": 5.498, "c": 10.462}, "sites": [["Na", "4a", 0, 0, 0.25], ["Ag", "4d", 0, 0.5, 0], ["F", "16l", 0.1791, 0.6791, 0.1273]], "relaxed_in": "r²SCAN", "starting_structure": "a measured one from the Crystallography Open Database"}, "ground_state": {"method": "r²SCAN", "program": "dft", "energy_above_hull_meV_per_atom": 0, "magnetic_order": "none"}, "run_times": {"this_property": ["HSE06 single point (12 atoms, 32 k-points): 12 s on 16 vCPUs (AMD EPYC).", "HSE06 DFPT permittivity and Born charges with their ground state (12 atoms, 32 k-points, further k-points of its own for the field's response): 47 s on 16 vCPUs (AMD EPYC).", "Together these used 16 vCPU-minutes."]}}